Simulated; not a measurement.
{"series": "on α-cristobalite SiO₂(101) with 4.9 single silanols per nm²: first NbF₅ monomer binds at O–H and loses F as HF; and in this step HY replaces the grafted group's F with Y, releasing HF", "what_changes": "the molecule HY", "about": "These values are gathered from the members' own records, and the series may have further members that aren't given here. A pair of members is compared in the methods that have both. The methods disagree on it if two put it in opposite orders, each by more than any stated margin, and it's otherwise too close to tell if one is within that margin. Signs are counted likewise. A percentage is null where the mean size is within the margin. Agreement between methods doesn't show that they're right.", "quantities": [{"quantity": "the barrier from the lowest earlier minimum on the surface to the saddle, in eV", "methods_and_checks": ["Plane-wave PAW DFT on slabs in VASP 6.6.1, with no zero-point terms. A learned potential proposed the structures, r²SCAN+rVV10 converged them, and any other method is a single point on those. This sort of step missed our check against measurements. Against 4 measured apparent activation energies, of silanes with silica's OH and of water with Al–CH₃, with zero-point terms added, r²SCAN+rVV10 was off by 0.27 eV on average (31% of their mean size), and too low in 2. On the same structures the error was 0.26 eV (30%) in HSE06-D3(BJ), 0.28 eV (33%) in rev-vdW-DF2, 0.48 eV (56%) in RPBE. Of 5 differences over 0.3 eV between those cases, r²SCAN+rVV10 had the right sign in 3, and was off by 0.45 eV (55%) on average. One reference was measured in supercritical CO₂, and one is our slope through two measured rates. No barrier of a metal precursor, or on a nitride, was checked. As a rough test of energies, one molecule's ligand exchanges in r²SCAN+rVV10 released this share of a whole cycle's measured heat, which includes the film's condensation: 72% for Al₂O₃. These checks, and any counts of repeated searches, are from calculations in our DFT code, another code. On our DFT code's structures for 81 cases, VASP's barriers and energies differed from that code's by a mean 0.016 eV in r²SCAN+rVV10 (1.4% of their mean size), by 0.009 eV or less in HSE06-D3(BJ) and RPBE (under 1%), and by 0.031 eV in rev-vdW-DF2 (3%). In the 38 quickest of 64 cases that were repeated whole, r²SCAN+rVV10's values differed by a median 0.013 eV (1%). But three of those searches ended with another path or site, and had values up to fourfold, or 1.5 eV, apart. RPBE has no dispersion term, so can put a state that dispersion binds, as it does a large adsorbed molecule, far too high. The methods' agreement is therefore also counted without it. A value “on a cluster” is a hybrid's on the slab, corrected to the named method on a cluster that is cut from it, and so isn't independent of that hybrid's."], "members": [{"member": "H₂O", "r²SCAN+rVV10": 0.88, "CCSD(T) on a cluster": 0.89, "HSE06-D3(BJ)": 0.85, "rev-vdW-DF2": 0.87, "RPBE": 0.71, "ωB97M-V on a cluster": 0.89}, {"member": "NH₃", "r²SCAN+rVV10": 1.46, "CCSD(T) on a cluster": 1.54, "HSE06-D3(BJ)": 1.49, "rev-vdW-DF2": 1.43, "RPBE": 1.54, "ωB97M-V on a cluster": 1.55}], "agreement": {"margin": 0.03, "all methods but CCSD(T) on a cluster and RPBE and ωB97M-V on a cluster": {"on_each_member's_sign": {"agree": 2, "disagree": 0}, "on_each_pair's_order": {"agree": 1, "disagree": 0}}, "all methods": {"on_each_member's_sign": {"agree": 2, "disagree": 0}, "on_each_pair's_order": {"agree": 1, "disagree": 0}}, "HSE06-D3(BJ) against r²SCAN+rVV10": {"on_each_member's_sign": {"agree": 2, "disagree": 0}, "on_each_pair's_order": {"agree": 1, "disagree": 0}, "mean_difference": 0.0, "mean_absolute_difference_as_percent_of_the_mean_size": 2.6, "mean_absolute_difference_in_changes_between_members_as_percent_of_their_mean_size": 10.3}, "rev-vdW-DF2 against r²SCAN+rVV10": {"on_each_member's_sign": {"agree": 2, "disagree": 0}, "on_each_pair's_order": {"agree": 1, "disagree": 0}, "mean_difference": -0.02, "mean_absolute_difference_as_percent_of_the_mean_size": 1.7, "mean_absolute_difference_in_changes_between_members_as_percent_of_their_mean_size": 3.4}, "CCSD(T) on a cluster against r²SCAN+rVV10": {"on_each_member's_sign": {"agree": 2, "disagree": 0}, "on_each_pair's_order": {"agree": 1, "disagree": 0}, "mean_difference": 0.045, "mean_absolute_difference_as_percent_of_the_mean_size": 3.8, "mean_absolute_difference_in_changes_between_members_as_percent_of_their_mean_size": 12.1}, "RPBE against r²SCAN+rVV10": {"on_each_member's_sign": {"agree": 2, "disagree": 0}, "on_each_pair's_order": {"agree": 1, "disagree": 0}, "mean_difference": -0.045, "mean_absolute_difference_as_percent_of_the_mean_size": 10.7, "mean_absolute_difference_in_changes_between_members_as_percent_of_their_mean_size": 43.1}, "ωB97M-V on a cluster against r²SCAN+rVV10": {"on_each_member's_sign": {"agree": 2, "disagree": 0}, "on_each_pair's_order": {"agree": 1, "disagree": 0}, "mean_difference": 0.05, "mean_absolute_difference_as_percent_of_the_mean_size": 4.3, "mean_absolute_difference_in_changes_between_members_as_percent_of_their_mean_size": 13.8}}}, {"quantity": "the largest rise on the whole way from the reactants to the products, any desorption included, in eV", "methods_and_checks": ["Plane-wave PAW DFT on slabs in VASP 6.6.1, with no zero-point terms. A learned potential proposed the structures, r²SCAN+rVV10 converged them, and any other method is a single point on those. This sort of step missed our check against measurements. Against 4 measured apparent activation energies, of silanes with silica's OH and of water with Al–CH₃, with zero-point terms added, r²SCAN+rVV10 was off by 0.27 eV on average (31% of their mean size), and too low in 2. On the same structures the error was 0.26 eV (30%) in HSE06-D3(BJ), 0.28 eV (33%) in rev-vdW-DF2, 0.48 eV (56%) in RPBE. Of 5 differences over 0.3 eV between those cases, r²SCAN+rVV10 had the right sign in 3, and was off by 0.45 eV (55%) on average. One reference was measured in supercritical CO₂, and one is our slope through two measured rates. No barrier of a metal precursor, or on a nitride, was checked. As a rough test of energies, one molecule's ligand exchanges in r²SCAN+rVV10 released this share of a whole cycle's measured heat, which includes the film's condensation: 72% for Al₂O₃. These checks, and any counts of repeated searches, are from calculations in our DFT code, another code. On our DFT code's structures for 81 cases, VASP's barriers and energies differed from that code's by a mean 0.016 eV in r²SCAN+rVV10 (1.4% of their mean size), by 0.009 eV or less in HSE06-D3(BJ) and RPBE (under 1%), and by 0.031 eV in rev-vdW-DF2 (3%). In the 38 quickest of 64 cases that were repeated whole, r²SCAN+rVV10's values differed by a median 0.013 eV (1%). But three of those searches ended with another path or site, and had values up to fourfold, or 1.5 eV, apart. RPBE has no dispersion term, so can put a state that dispersion binds, as it does a large adsorbed molecule, far too high. The methods' agreement is therefore also counted without it. A value “on a cluster” is a hybrid's on the slab, corrected to the named method on a cluster that is cut from it, and so isn't independent of that hybrid's."], "members": [{"member": "H₂O", "r²SCAN+rVV10": 1.43, "CCSD(T) on a cluster": 1.22, "HSE06-D3(BJ)": 1.3, "rev-vdW-DF2": 1.33, "RPBE": 0.95, "ωB97M-V on a cluster": 1.29}, {"member": "NH₃", "r²SCAN+rVV10": 1.99, "CCSD(T) on a cluster": 1.89, "HSE06-D3(BJ)": 1.96, "rev-vdW-DF2": 1.87, "RPBE": 1.82, "ωB97M-V on a cluster": 1.97}], "agreement": {"margin": 0.03, "all methods but CCSD(T) on a cluster and RPBE and ωB97M-V on a cluster": {"on_each_member's_sign": {"agree": 2, "disagree": 0}, "on_each_pair's_order": {"agree": 1, "disagree": 0}}, "all methods": {"on_each_member's_sign": {"agree": 2, "disagree": 0}, "on_each_pair's_order": {"agree": 1, "disagree": 0}}, "HSE06-D3(BJ) against r²SCAN+rVV10": {"on_each_member's_sign": {"agree": 2, "disagree": 0}, "on_each_pair's_order": {"agree": 1, "disagree": 0}, "mean_difference": -0.08, "mean_absolute_difference_as_percent_of_the_mean_size": 4.7, "mean_absolute_difference_in_changes_between_members_as_percent_of_their_mean_size": 17.9}, "rev-vdW-DF2 against r²SCAN+rVV10": {"on_each_member's_sign": {"agree": 2, "disagree": 0}, "on_each_pair's_order": {"agree": 1, "disagree": 0}, "mean_difference": -0.11, "mean_absolute_difference_as_percent_of_the_mean_size": 6.4, "mean_absolute_difference_in_changes_between_members_as_percent_of_their_mean_size": 3.6}, "CCSD(T) on a cluster against r²SCAN+rVV10": {"on_each_member's_sign": {"agree": 2, "disagree": 0}, "on_each_pair's_order": {"agree": 1, "disagree": 0}, "mean_difference": -0.155, "mean_absolute_difference_as_percent_of_the_mean_size": 9.1, "mean_absolute_difference_in_changes_between_members_as_percent_of_their_mean_size": 19.6}, "RPBE against r²SCAN+rVV10": {"on_each_member's_sign": {"agree": 2, "disagree": 0}, "on_each_pair's_order": {"agree": 1, "disagree": 0}, "mean_difference": -0.325, "mean_absolute_difference_as_percent_of_the_mean_size": 19.0, "mean_absolute_difference_in_changes_between_members_as_percent_of_their_mean_size": 55.4}, "ωB97M-V on a cluster against r²SCAN+rVV10": {"on_each_member's_sign": {"agree": 2, "disagree": 0}, "on_each_pair's_order": {"agree": 1, "disagree": 0}, "mean_difference": -0.08, "mean_absolute_difference_as_percent_of_the_mean_size": 4.7, "mean_absolute_difference_in_changes_between_members_as_percent_of_their_mean_size": 21.4}}}, {"quantity": "the saddle's energy from the gas, in eV", "methods_and_checks": ["Plane-wave PAW DFT on slabs in VASP 6.6.1, with no zero-point terms. A learned potential proposed the structures, r²SCAN+rVV10 converged them, and any other method is a single point on those. This sort of step missed our check against measurements. Against 4 measured apparent activation energies, of silanes with silica's OH and of water with Al–CH₃, with zero-point terms added, r²SCAN+rVV10 was off by 0.27 eV on average (31% of their mean size), and too low in 2. On the same structures the error was 0.26 eV (30%) in HSE06-D3(BJ), 0.28 eV (33%) in rev-vdW-DF2, 0.48 eV (56%) in RPBE. Of 5 differences over 0.3 eV between those cases, r²SCAN+rVV10 had the right sign in 3, and was off by 0.45 eV (55%) on average. One reference was measured in supercritical CO₂, and one is our slope through two measured rates. No barrier of a metal precursor, or on a nitride, was checked. As a rough test of energies, one molecule's ligand exchanges in r²SCAN+rVV10 released this share of a whole cycle's measured heat, which includes the film's condensation: 72% for Al₂O₃. These checks, and any counts of repeated searches, are from calculations in our DFT code, another code. On our DFT code's structures for 81 cases, VASP's barriers and energies differed from that code's by a mean 0.016 eV in r²SCAN+rVV10 (1.4% of their mean size), by 0.009 eV or less in HSE06-D3(BJ) and RPBE (under 1%), and by 0.031 eV in rev-vdW-DF2 (3%). In the 38 quickest of 64 cases that were repeated whole, r²SCAN+rVV10's values differed by a median 0.013 eV (1%). But three of those searches ended with another path or site, and had values up to fourfold, or 1.5 eV, apart. RPBE has no dispersion term, so can put a state that dispersion binds, as it does a large adsorbed molecule, far too high. The methods' agreement is therefore also counted without it. A value “on a cluster” is a hybrid's on the slab, corrected to the named method on a cluster that is cut from it, and so isn't independent of that hybrid's."], "members": [{"member": "H₂O", "r²SCAN+rVV10": -0.09, "CCSD(T) on a cluster": 0.04, "HSE06-D3(BJ)": -0.03, "rev-vdW-DF2": -0.04, "RPBE": 0.26, "ωB97M-V on a cluster": 0.03}, {"member": "NH₃", "r²SCAN+rVV10": 0.42, "CCSD(T) on a cluster": 0.5, "HSE06-D3(BJ)": 0.41, "rev-vdW-DF2": 0.44, "RPBE": 0.8, "ωB97M-V on a cluster": 0.51}], "agreement": {"margin": 0.03, "all methods but CCSD(T) on a cluster and RPBE and ωB97M-V on a cluster": {"on_each_member's_sign": {"agree": 1, "disagree": 0, "too_close_to_tell": 1}, "on_each_pair's_order": {"agree": 1, "disagree": 0}}, "all methods": {"on_each_member's_sign": {"agree": 1, "disagree": 1}, "on_each_pair's_order": {"agree": 1, "disagree": 0}}, "HSE06-D3(BJ) against r²SCAN+rVV10": {"on_each_member's_sign": {"agree": 1, "disagree": 0, "too_close_to_tell": 1}, "on_each_pair's_order": {"agree": 1, "disagree": 0}, "mean_difference": 0.025, "mean_absolute_difference_as_percent_of_the_mean_size": 13.7, "mean_absolute_difference_in_changes_between_members_as_percent_of_their_mean_size": 13.7}, "rev-vdW-DF2 against r²SCAN+rVV10": {"on_each_member's_sign": {"agree": 2, "disagree": 0}, "on_each_pair's_order": {"agree": 1, "disagree": 0}, "mean_difference": 0.035, "mean_absolute_difference_as_percent_of_the_mean_size": 13.7, "mean_absolute_difference_in_changes_between_members_as_percent_of_their_mean_size": 5.9}, "CCSD(T) on a cluster against r²SCAN+rVV10": {"on_each_member's_sign": {"agree": 1, "disagree": 1}, "on_each_pair's_order": {"agree": 1, "disagree": 0}, "mean_difference": 0.105, "mean_absolute_difference_as_percent_of_the_mean_size": 41.2, "mean_absolute_difference_in_changes_between_members_as_percent_of_their_mean_size": 9.8}, "RPBE against r²SCAN+rVV10": {"on_each_member's_sign": {"agree": 1, "disagree": 1}, "on_each_pair's_order": {"agree": 1, "disagree": 0}, "mean_difference": 0.365, "mean_absolute_difference_as_percent_of_the_mean_size": 143.1, "mean_absolute_difference_in_changes_between_members_as_percent_of_their_mean_size": 5.9}, "ωB97M-V on a cluster against r²SCAN+rVV10": {"on_each_member's_sign": {"agree": 1, "disagree": 0, "too_close_to_tell": 1}, "on_each_pair's_order": {"agree": 1, "disagree": 0}, "mean_difference": 0.105, "mean_absolute_difference_as_percent_of_the_mean_size": 41.2, "mean_absolute_difference_in_changes_between_members_as_percent_of_their_mean_size": 5.9}}}, {"quantity": "the adsorption energy, in eV", "methods_and_checks": ["Plane-wave PAW DFT on slabs in VASP 6.6.1, with no zero-point terms. A learned potential proposed the structures, r²SCAN+rVV10 converged them, and any other method is a single point on those. This sort of step missed our check against measurements. Against 4 measured apparent activation energies, of silanes with silica's OH and of water with Al–CH₃, with zero-point terms added, r²SCAN+rVV10 was off by 0.27 eV on average (31% of their mean size), and too low in 2. On the same structures the error was 0.26 eV (30%) in HSE06-D3(BJ), 0.28 eV (33%) in rev-vdW-DF2, 0.48 eV (56%) in RPBE. Of 5 differences over 0.3 eV between those cases, r²SCAN+rVV10 had the right sign in 3, and was off by 0.45 eV (55%) on average. One reference was measured in supercritical CO₂, and one is our slope through two measured rates. No barrier of a metal precursor, or on a nitride, was checked. As a rough test of energies, one molecule's ligand exchanges in r²SCAN+rVV10 released this share of a whole cycle's measured heat, which includes the film's condensation: 72% for Al₂O₃. These checks, and any counts of repeated searches, are from calculations in our DFT code, another code. On our DFT code's structures for 81 cases, VASP's barriers and energies differed from that code's by a mean 0.016 eV in r²SCAN+rVV10 (1.4% of their mean size), by 0.009 eV or less in HSE06-D3(BJ) and RPBE (under 1%), and by 0.031 eV in rev-vdW-DF2 (3%). In the 38 quickest of 64 cases that were repeated whole, r²SCAN+rVV10's values differed by a median 0.013 eV (1%). But three of those searches ended with another path or site, and had values up to fourfold, or 1.5 eV, apart. RPBE has no dispersion term, so can put a state that dispersion binds, as it does a large adsorbed molecule, far too high. The methods' agreement is therefore also counted without it. A value “on a cluster” is a hybrid's on the slab, corrected to the named method on a cluster that is cut from it, and so isn't independent of that hybrid's."], "members": [{"member": "H₂O", "r²SCAN+rVV10": -0.97, "CCSD(T) on a cluster": -0.84, "HSE06-D3(BJ)": -0.89, "rev-vdW-DF2": -0.9, "RPBE": -0.45, "ωB97M-V on a cluster": -0.85}, {"member": "NH₃", "note": "In its adsorbed state a bond of the surface's own has already changed.", "r²SCAN+rVV10": -1.04, "CCSD(T) on a cluster": -1.04, "HSE06-D3(BJ)": -1.08, "rev-vdW-DF2": -0.99, "RPBE": -0.74, "ωB97M-V on a cluster": -1.04}], "agreement": {"margin": 0.03, "all methods but CCSD(T) on a cluster and RPBE and ωB97M-V on a cluster": {"on_each_member's_sign": {"agree": 2, "disagree": 0}, "on_each_pair's_order": {"agree": 1, "disagree": 0}}, "all methods": {"on_each_member's_sign": {"agree": 2, "disagree": 0}, "on_each_pair's_order": {"agree": 1, "disagree": 0}}, "HSE06-D3(BJ) against r²SCAN+rVV10": {"on_each_member's_sign": {"agree": 2, "disagree": 0}, "on_each_pair's_order": {"agree": 1, "disagree": 0}, "mean_difference": 0.02, "mean_absolute_difference_as_percent_of_the_mean_size": 6.0, "mean_absolute_difference_in_changes_between_members_as_percent_of_their_mean_size": 171.4}, "rev-vdW-DF2 against r²SCAN+rVV10": {"on_each_member's_sign": {"agree": 2, "disagree": 0}, "on_each_pair's_order": {"agree": 1, "disagree": 0}, "mean_difference": 0.06, "mean_absolute_difference_as_percent_of_the_mean_size": 6.0, "mean_absolute_difference_in_changes_between_members_as_percent_of_their_mean_size": 28.6}, "CCSD(T) on a cluster against r²SCAN+rVV10": {"on_each_member's_sign": {"agree": 2, "disagree": 0}, "on_each_pair's_order": {"agree": 1, "disagree": 0}, "mean_difference": 0.065, "mean_absolute_difference_as_percent_of_the_mean_size": 6.5, "mean_absolute_difference_in_changes_between_members_as_percent_of_their_mean_size": 185.7}, "RPBE against r²SCAN+rVV10": {"on_each_member's_sign": {"agree": 2, "disagree": 0}, "on_each_pair's_order": {"agree": 1, "disagree": 0}, "mean_difference": 0.41, "mean_absolute_difference_as_percent_of_the_mean_size": 40.8, "mean_absolute_difference_in_changes_between_members_as_percent_of_their_mean_size": 314.3}, "ωB97M-V on a cluster against r²SCAN+rVV10": {"on_each_member's_sign": {"agree": 2, "disagree": 0}, "on_each_pair's_order": {"agree": 1, "disagree": 0}, "mean_difference": 0.06, "mean_absolute_difference_as_percent_of_the_mean_size": 6.0, "mean_absolute_difference_in_changes_between_members_as_percent_of_their_mean_size": 171.4}}}, {"quantity": "the reaction energy, in eV", "methods_and_checks": ["Plane-wave PAW DFT on slabs in VASP 6.6.1, with no zero-point terms. A learned potential proposed the structures, r²SCAN+rVV10 converged them, and any other method is a single point on those. This sort of step missed our check against measurements. Against 4 measured apparent activation energies, of silanes with silica's OH and of water with Al–CH₃, with zero-point terms added, r²SCAN+rVV10 was off by 0.27 eV on average (31% of their mean size), and too low in 2. On the same structures the error was 0.26 eV (30%) in HSE06-D3(BJ), 0.28 eV (33%) in rev-vdW-DF2, 0.48 eV (56%) in RPBE. Of 5 differences over 0.3 eV between those cases, r²SCAN+rVV10 had the right sign in 3, and was off by 0.45 eV (55%) on average. One reference was measured in supercritical CO₂, and one is our slope through two measured rates. No barrier of a metal precursor, or on a nitride, was checked. As a rough test of energies, one molecule's ligand exchanges in r²SCAN+rVV10 released this share of a whole cycle's measured heat, which includes the film's condensation: 72% for Al₂O₃. These checks, and any counts of repeated searches, are from calculations in our DFT code, another code. On our DFT code's structures for 81 cases, VASP's barriers and energies differed from that code's by a mean 0.016 eV in r²SCAN+rVV10 (1.4% of their mean size), by 0.009 eV or less in HSE06-D3(BJ) and RPBE (under 1%), and by 0.031 eV in rev-vdW-DF2 (3%). In the 38 quickest of 64 cases that were repeated whole, r²SCAN+rVV10's values differed by a median 0.013 eV (1%). But three of those searches ended with another path or site, and had values up to fourfold, or 1.5 eV, apart. RPBE has no dispersion term, so can put a state that dispersion binds, as it does a large adsorbed molecule, far too high. The methods' agreement is therefore also counted without it. A value “on a cluster” is a hybrid's on the slab, corrected to the named method on a cluster that is cut from it, and so isn't independent of that hybrid's."], "members": [{"member": "H₂O", "r²SCAN+rVV10": 0.22, "HSE06-D3(BJ)": 0.18, "rev-vdW-DF2": 0.18, "RPBE": 0.36}, {"member": "NH₃", "r²SCAN+rVV10": 0.74, "HSE06-D3(BJ)": 0.63, "rev-vdW-DF2": 0.69, "RPBE": 0.8}], "agreement": {"margin": 0.03, "all methods but RPBE": {"on_each_member's_sign": {"agree": 2, "disagree": 0}, "on_each_pair's_order": {"agree": 1, "disagree": 0}}, "all methods": {"on_each_member's_sign": {"agree": 2, "disagree": 0}, "on_each_pair's_order": {"agree": 1, "disagree": 0}}, "HSE06-D3(BJ) against r²SCAN+rVV10": {"on_each_member's_sign": {"agree": 2, "disagree": 0}, "on_each_pair's_order": {"agree": 1, "disagree": 0}, "mean_difference": -0.075, "mean_absolute_difference_as_percent_of_the_mean_size": 15.6, "mean_absolute_difference_in_changes_between_members_as_percent_of_their_mean_size": 13.5}, "rev-vdW-DF2 against r²SCAN+rVV10": {"on_each_member's_sign": {"agree": 2, "disagree": 0}, "on_each_pair's_order": {"agree": 1, "disagree": 0}, "mean_difference": -0.045, "mean_absolute_difference_as_percent_of_the_mean_size": 9.4, "mean_absolute_difference_in_changes_between_members_as_percent_of_their_mean_size": 1.9}, "RPBE against r²SCAN+rVV10": {"on_each_member's_sign": {"agree": 2, "disagree": 0}, "on_each_pair's_order": {"agree": 1, "disagree": 0}, "mean_difference": 0.1, "mean_absolute_difference_as_percent_of_the_mean_size": 20.8, "mean_absolute_difference_in_changes_between_members_as_percent_of_their_mean_size": 15.4}}}]}